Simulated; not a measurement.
{"material": "amorphous Mg₆₁Ta₃₂Ni₇", "nominal_atomic_percent": {"Mg": 61.0, "Ni": 7.0, "Ta": 32.0}, "how_its_cells_were_made": "The learned potential PET-MAD-S 1.6 cooled 6 melts of about 100 atoms (starting temperature 2300 to 2500 K) at 26 to 77 K/ps, with its pressure corrected to DFT's, to 45% of their starting temperature, and then to 300 K in a few ps. VASP, in r²SCAN at one k-point, without spin, then relaxed each glass's atoms and volume at 0 K. So fast a quench leaves more disorder than a real glass has, and the composition may really crystallise or unmix.", "caution": "Some of these results are doubtful; see the notes after them.", "cell": "Number 3 of 6. One cell's values scatter about the glass's.", "atoms_in_the_cell": {"Mg": 61, "Ni": 7, "Ta": 32}, "structure": {"method": "A learned potential's quench, relaxed in r²SCAN by VASP.", "cubic_cell_side_angstrom": 12.639, "positions_angstrom": {"Mg": [[6.51, 1.09, 0.22], [7.53, 11.44, 3.58], [1.18, 12.28, 0.03], [8.19, 12.34, 7.81], [9.53, 4.04, 10.7], [8.65, 9.47, 8.78], [11.33, 0.35, 1.98], [1.61, 0.63, 5.89], [10.33, 11.63, 10.05], [10.07, 0.46, 4.86], [8.58, 1.42, 2.32], [7.41, 5.79, 3.54], [2.66, 3.24, 2.34], [9.72, 7.43, 4.81], [12.26, 2.75, 3.49], [4.08, 2.19, 5.11], [9.59, 10.15, 5.93], [3.53, 1.34, 0.31], [6.64, 4.07, 5.66], [12.35, 11.14, 5.19], [4.95, 0.21, 2.82], [3.25, 10.69, 1.69], [4.46, 3.46, 9.94], [7.52, 1.92, 10.01], [5.23, 6.95, 8.62], [11.37, 10.77, 12.54], [3.94, 4.73, 6.97], [7.83, 7.01, 6.92], [10.21, 10.19, 2.95], [10.43, 5.53, 2.45], [5.9, 8.72, 10.94], [4.3, 11.73, 5.77], [6.79, 5.43, 11.03], [8.67, 11.56, 0.79], [1.76, 0.48, 2.94], [6.62, 9.94, 6.26], [0.35, 10.49, 2.27], [8.78, 9.01, 11.85], [5.51, 10.73, 8.74], [8.93, 6.77, 9.82], [8.37, 4.16, 0.83], [5.48, 1.78, 7.71], [4.37, 5.1, 3.96], [6.09, 10.08, 0.99], [9.01, 7.81, 1.74], [6.22, 6.89, 0.8], [5.09, 3.93, 0.19], [6.06, 3.02, 2.77], [7.35, 4.43, 8.38], [3.89, 11.25, 11.4], [7.21, 8.67, 3.76], [4.44, 8.15, 2.87], [8.84, 2.41, 6.8], [3.19, 12.54, 8.63], [1.63, 3.76, 5.19], [6.87, 1.05, 5.11], [7.26, 11.59, 10.85], [9.89, 1.46, 12.12], [2.39, 9.53, 4.58], [5.14, 7.37, 5.61], [9.44, 3.42, 4.12]], "Ni": [[9.22, 5.11, 5.96], [10.72, 3.02, 1.52], [10.8, 12.48, 7.23], [12.1, 0.81, 10.89], [4.12, 9.41, 7.11], [3.77, 8.47, 0.08], [9.67, 6.32, 12.28]], "Ta": [[0.82, 10.89, 10.0], [3.99, 6.45, 11.32], [1.8, 6.57, 4.32], [1.77, 8.09, 1.89], [0.12, 8.24, 6.05], [11.71, 7.69, 0.57], [2.22, 5.35, 9.39], [2.08, 4.16, 12.05], [0.53, 5.41, 7.37], [3.15, 8.9, 9.65], [1.42, 9.43, 12.01], [0.65, 5.44, 1.99], [3.28, 5.89, 1.29], [11.75, 5.42, 5.14], [0.17, 2.35, 0.19], [2.62, 7.44, 7.01], [10.46, 4.54, 7.98], [12.0, 2.67, 6.84], [0.75, 7.99, 8.92], [1.33, 6.85, 11.84], [11.32, 8.7, 10.47], [10.46, 1.68, 9.04], [1.89, 1.66, 10.57], [2.05, 2.69, 8.01], [10.83, 7.32, 7.75], [0.29, 0.46, 8.45], [11.67, 10.17, 7.99], [11.84, 6.01, 10.12], [11.65, 4.78, 12.54], [12.52, 3.37, 9.78], [1.8, 10.24, 7.4], [12.14, 7.85, 3.36]]}}, "density": {"method": "The volume that VASP's r²SCAN gave after the learned potential's quench.", "known_error": "Against 31 measured amorphous metals it was 3% high on average, and its root-mean-square error in a change was 9%.", "g_per_cm3": 6.32}, "resistivity": {"method": "Calculated by the Kubo–Greenwood formula, in r²SCAN without spin, by our plane-wave PAW DFT code, at 500 eV on a shifted 3×3×3 mesh. The formula's delta function is broadened to a half-width of 0.1 eV at 1/e of its height. The conductivity is averaged over the axes. The structure is VASP's relaxed one, with no thermal motion, so the temperature enters only by the Fermi function. Spin–orbit coupling, localisation beyond the cell, and a real sample's impurities, voids and surfaces are left out.", "known_error": "It narrowly missed our bar on 93 measured amorphous metals with under 40% of Mn, Fe and Co. It was about 10% low on average, and the root-mean-square error of the logarithm was 26% (32% among films), against 53% for one constant. By a split made afterwards, the 71 that are based on transition metals give 21% against 28%, with 83% of clearly different pairs in the right order, where our bar is 85%. All ten that measure over 300 µΩ cm came out at 0.4 to 0.7 of that. Only one of the 93 held nitrogen, and none was a boride or phosphide of an early transition metal.", "cautions": ["Some of these results are doubtful; see the notes after them."], "at_300_k_microohm_cm": 153.0, "at_other_broadenings_microohm_cm": {"0.05 eV": 160.0, "0.2 eV": 149.0, "0.4 eV": 139.0}, "notes_on_the_results": {"cautions": ["In this cell, Bragg reflections are stronger than in most of our glasses, and such partial order can lower the resistivity.", "In this cell, the program found no broadening at which the conductivity is level at 300 K.", "Among the checked alloys that were calculated at 100 to 200 µΩ cm, one constant did as well as this method (22%), so a small difference from another such alloy may not be real."]}}, "density_of_states": {"method": "Our sums over the same levels, in r²SCAN without spin, by our plane-wave PAW DFT code, each broadened by exp(−x²/s²) with s = 0.15 eV, and counting both spins.", "known_error": "It wasn't checked against measurements. A measured Sommerfeld coefficient is larger than the bare one, by the electrons' coupling to vibrations and spins.", "at_the_fermi_level_per_ev_and_atom": 0.55}, "notes_on_the_results": {"caution": ["Some or all of this alloy's cells have partly unmixed, into domains about as wide as a cell. So the values can depend on the cell's size, and needn't be a uniform glass's."]}, "run_times": ["r²SCAN ground state and Kubo–Greenwood sums in our DFT code (100 atoms): 311 s on 16 vCPUs (AMD EPYC)."]}